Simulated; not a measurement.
{"formula": "Rb3Sc2NpTe6", "space_group": "C2/m", "property": "band gap", "method": {"name": "HSE06, without phonons or spin–orbit coupling", "program": "dft", "known_error": "We have no test on such magnets, and in our tests on four magnetic dioxides of actinides HSE06 missed the measured gap by 0.3 eV on average."}, "notes": ["Whether the gap is direct is judged in the zone of the magnetic cell, which is twice as large as the crystal's primitive cell and folds its bands.", "Spin–orbit coupling, which is left out, splits a partly filled f shell, and may change this gap markedly.", "The remaining notes are on the crystal's structure and ground state.", "A partly filled 5f shell has several states in r²SCAN, and a calculation can end in one that is up to 0.1 eV per atom above the lowest, with another gap and another ranking of the magnetic orders.", "The ground state's moments on neptunium are the spins alone, without the orbital moments that spin–orbit coupling brings. The real moments on neptunium, and their order, may be quite different, or they may vanish.", "r²SCAN+rVV10 can choose the wrong magnetic order, or give one to a crystal that really has none."], "caution": "The crystal's structure or ground state is in some doubt; see the notes after the results.", "values": {"band_gap_eV": 1.62, "gap_type": "indirect", "least_direct_gap_eV": 1.73, "band_gap_with_spin_orbit_eV": null}, "structure": {"cell": {"a": 7.629, "b": 13.232, "c": 8.789, "beta": 106.93}, "sites": [["Rb", "2a", 0, 0, 0], ["Rb", "4g", 0, 0.3392, 0], ["Sc", "4h", 0, 0.1675, 0.5], ["Np", "2d", 0, 0.5, 0.5], ["Te", "4i", 0.2139, 0, 0.6944], ["Te", "8j", 0.241, 0.3245, 0.6969]], "relaxed_in": "r²SCAN+rVV10", "starting_structure": "a calculated one from the Alexandria database"}, "ground_state": {"method": "r²SCAN+rVV10", "program": "dft", "energy_above_hull_meV_per_atom": 11, "band_gap_eV": 0.96, "band_gap_with_spin_orbit_eV": 0.7, "magnetic_order": "antiferromagnetic"}, "notes_on_the_results": {"notes": ["HSE06 with spin–orbit coupling isn't set up here for magnets. The change that the coupling makes in r²SCAN+rVV10 would leave a gap of 1.36 eV, but what it does to this partly filled shell there needn't hold in HSE06.", "The remaining notes are on the crystal's structure and ground state.", "In its magnetic order, a distortion strains the crystal by up to 0.2%, which is averaged out in the structure that is given.", "The ground state's band edges weren't searched for again with spin–orbit coupling, so its gap with that may be too wide."]}, "run_times": {"this_property": ["HSE06 single point with band energies, 2 runs (24 atoms, 8 k-points, bands at 6 k-points, spin-polarised): 34 to 89 min each on 32 vCPUs (Intel Xeon).", "PBEsol+U single point, 2 runs (24 atoms, 4 k-points, spin-polarised): 63 s to 8.3 min each on 4 vCPUs (Intel Xeon).", "PBEsol+U search for the lowest filling of the orbitals (24 atoms, 4 k-points, spin-polarised, light settings): 16 min on 4 vCPUs (Intel Xeon).", "Together these used 67 vCPU-hours."]}}